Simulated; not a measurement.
{"formula": "SrSb2O6", "space_group": "P-31m", "property": "band gap under pressure", "method": {"name": "r²SCAN, from cells of slightly less and more volume with the shape and atoms relaxed, at 0 K", "program": "dft", "known_error": "In our tests of r²SCAN on nine mostly stiff crystals without moments, the gap's dE/d ln V was on average 1.0 eV from the measured one and its dE/dP 7 meV per GPa, though a soft crystal's error per GPa can be many times that."}, "notes": ["The slopes leave out spin–orbit coupling, which can change them.", "The remaining notes are on the crystal's structure and ground state.", "The gap in r²SCAN is typically 20 to 30% too narrow, by our tests."], "structure": {"cell": {"a": 5.291, "c": 5.397}, "sites": [["Sr", "1a", 0, 0, 0], ["Sb", "2d", "1/3", "2/3", 0.5], ["O", "6k", 0.3771, 0, 0.295]], "relaxed_in": "r²SCAN", "starting_structure": "a measured one from the Crystallography Open Database"}, "values": {"gap_slope_with_pressure_meV_per_GPa": 46.6, "gap_slope_with_log_volume_eV": -4.21, "least_direct_gap_slope_with_log_volume_eV": -3.98, "hydrostatic_bulk_modulus_GPa": 90.5}, "ground_state": {"method": "r²SCAN", "program": "dft", "energy_above_hull_meV_per_atom": 0, "band_gap_eV": 3.73, "band_gap_with_spin_orbit_eV": 3.73, "magnetic_order": "none"}, "notes_on_the_results": {"notes": ["With 2% less and more volume (steps of 0.02 in ln V), and the shape and atoms relaxed, the pressure changes by +1.89 and −1.73 GPa, which is a bulk modulus of 90.5 GPa. Each 1% of volume changes a by 0.15% and c by 0.69%.", "The r²SCAN gap changes by +85 meV when squeezed and by −84 meV when stretched, so dE/d ln V is −4.21 eV and dE/dP is 46.6 meV per GPa.", "The least direct gap changes by +79 meV when squeezed and by −80 meV when stretched, so its dE/d ln V is −3.98 eV and its dE/dP is 44.0 meV per GPa."]}, "run_times": {"this_property": ["r²SCAN relaxation in a fixed cell, 5 runs (9 atoms, 7×7×7 k-mesh): from 4 s (1 step) to 10 s (3 steps) on 16 vCPUs, summing to 34 s.", "r²SCAN single point with band energies, 3 runs (9 atoms, 81 k-points, bands at 40 k-points): 3 to 10 s each on 4 vCPUs, summing to 17 s.", "Together these used 10 vCPU-minutes."]}}